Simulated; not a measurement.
{"formula": "Y8Si11", "space_group": "Imm2", "property": "surface energy and work function", "of": {"face": "(0 1 1)", "terminations": ["Si, with Si at 0.59 Å beneath it as cut", "Si, with Y at 0.66 Å beneath it as cut"]}, "method": {"name": "r²SCAN on a slab", "program": "dft", "known_error": "In our r²SCAN tests, work functions were 0.2 eV too low on average and up to 0.7 (37 faces of 16 crystals), and five elements' mean surface energies within 21% of measurement; compounds' are untested."}, "notes": ["Those differ slightly, which adds to the error of any difference between the runs, and can by itself fail a check.", "The surface stress is rough: in our test on one face of a metal, it went from 0.8 to 1.9 N/m with the mesh and the thickness.", "The cut isn't flat, but goes round some atoms.", "The slab's two sides differ, so its energy and stress are their means, and any pair of numbers is in the order of the terminations.", "The slab is bare and stoichiometric. A learned potential (PET-OMat) chose its cut and starting positions, from which r²SCAN relaxed it, with its middle held. A reconstruction may have been missed, and no other thickness was tried."], "values": {"mean_surface_energy_J_per_m2": 1.14, "work_function_eV": [4.14, 3.61], "mean_tensile_surface_stress_averaged_over_directions_N_per_m": 1.7, "outer_atoms_move_out_from_slab_middle_A": [{"Si": -0.02}, {"Si": -0.02}]}, "structure": {"cell": {"a": 4.233, "b": 7.671, "c": 24.01}, "sites": [["Y", "2a", 0, 0, 0], ["Y", "2a", 0, 0, 0.2731], ["Y", "2b", 0, 0.5, 0.0046], ["Y", "2b", 0, 0.5, 0.2754], ["Y", "4d", 0, 0.2503, 0.8717], ["Y", "4d", 0, 0.2565, 0.1437], ["Si", "2a", 0, 0, 0.3973], ["Si", "2a", 0, 0, 0.5912], ["Si", "2a", 0, 0, 0.6893], ["Si", "2b", 0, 0.5, 0.3993], ["Si", "2b", 0, 0.5, 0.6805], ["Si", "4d", 0, 0.247, 0.4595], ["Si", "4d", 0, 0.256, 0.747], ["Si", "4d", 0, 0.2968, 0.5587]], "relaxed_in": "r²SCAN", "starting_structure": "a calculated one from the Open Quantum Materials Database", "slab": {"atoms": 38, "thickness_A": 14.6, "surface_cell": {"a": 4.23, "b": 12.78, "gamma": 80.5}}}, "ground_state": {"method": "r²SCAN", "program": "dft", "energy_above_hull_meV_per_atom": 4, "magnetic_order": "none"}, "notes_on_the_results": {"notes": ["The cut breaks 18.7 Y–Si (2.89 to 3.04 Å), 5.6 Si–Si (2.41 to 2.46 Å) and 5.6 Y–Y (3.68 to 3.71 Å) bonds per nm², for the two new faces together.", "Another cut of this face gives 1.17 J/m², as the mean of its two sides."]}, "run_times": {"this_property": ["The learned potential PET-OMat, first guess at the structure, which DFT may not use (19 atoms): 11 s on 4 vCPUs (AMD EPYC).", "The learned potential PET-OMat, screening and relaxations of candidate slabs, 3 runs (at most 112 atoms): from 82 s (1 face) to 3.1 min (15 faces) on 16 vCPUs, summing to 7.0 min.", "r²SCAN relaxation in a fixed cell (19 atoms, 45 k-points, cell with vacuum, 5 steps): 52 s on 4 vCPUs (Intel Xeon 6975P-C).", "r²SCAN relaxation in a fixed cell (38 atoms, 27 k-points, cell with vacuum, 5 steps): 40 s on 16 vCPUs (AMD EPYC).", "r²SCAN single point, 2 runs (cell with vacuum): 3.2 min (19 atoms, 104 k-points) and 4.4 min (38 atoms, 65 k-points) on 4 vCPUs.", "r²SCAN single point (19 atoms, 624 k-points): 69 s on 16 vCPUs (AMD EPYC).", "r²SCAN single point (19 atoms, 585 k-points): 25 min on 4 vCPUs (Intel Xeon Platinum 8488C).", "r²SCAN relaxation in a fixed cell, 3 runs (cell with vacuum, 6 steps): from 49 s (38 atoms, 27 k-points) to 2.7 min (76 atoms, 15 k-points) on 16 vCPUs (AMD EPYC), summing to 4.4 min.", "r²SCAN single point, 5 runs: from 47 s (19 atoms, 624 k-points) to 3.0 min (76 atoms, 28 k-points, cell with vacuum) on 16 vCPUs (AMD EPYC), summing to 7.5 min.", "Together these used 7.8 vCPU-hours.", "These runs were for 5 cuts of its faces together."]}}